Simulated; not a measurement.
{"formula": "Li2MgFeF6", "space_group": "P1", "property": "electric field gradients and quadrupole couplings", "method": {"name": "r²SCAN+U (U = 2.5 eV on Fe)", "program": "dft", "known_error": "In our tests on 74 crystals, none a known magnet or with a U, 83 quadrupole couplings lay typically 10% from the measured ones, but small ones can be far off, and in four salts with nearly degenerate d orbitals Fe's Mössbauer splittings were mostly 1.6 to 3 times too large."}, "notes": ["The gradients are for atoms at rest. Vzz is the tensor's principal value of largest size. A coupling is the size of eQVzz/h, for the isotope's tabulated quadrupole moment Q (Stone, IAEA, INDC(NDS)-0833, 2021). A site's number counts its element's sites in the structure's order.", "The gradients are those of the magnetic state, whose order, uneven filling of the orbitals or slight distortion can give a site a gradient or an asymmetry that the structure's symmetry forbids. Where it makes a site's atoms differ, the largest is given. An NQR line leaves out the hyperfine field of that order, which would split it.", "The remaining notes are on the crystal's structure and ground state.", "In our tests on five chlorides and bromides, the gap in r²SCAN with a U was up to 1.5 eV too narrow. We have tested no fluoride, whose gap may be several eV too narrow.", "r²SCAN+U can choose the wrong magnetic order, or give one to a crystal that really has none."], "caution": "Some of these results are doubtful; see the notes after them.", "values": {"sites": {"Li1": {"Vzz_1e21_V_per_m2": 0.073, "asymmetry": 0.43, "isotope": "7Li", "quadrupole_coupling_size_MHz": 0.071, "highest_NQR_line_MHz": 0.036}, "Li2": {"Vzz_1e21_V_per_m2": 0.056, "asymmetry": 0.87, "isotope": "7Li", "quadrupole_coupling_size_MHz": 0.054, "highest_NQR_line_MHz": 0.03}, "Mg": {"Vzz_1e21_V_per_m2": 0.36, "asymmetry": 0.35, "Vzz_axis": "towards a neighbouring F", "isotope": "25Mg", "quadrupole_coupling_size_MHz": 1.75, "highest_NQR_line_MHz": 0.515}, "Fe": {"Vzz_1e21_V_per_m2": 18.8, "asymmetry": 0.01}, "F1": {"Vzz_1e21_V_per_m2": 3.99, "asymmetry": 0.74}, "F2": {"Vzz_1e21_V_per_m2": 4.61, "asymmetry": 0.47}, "F3": {"Vzz_1e21_V_per_m2": 4.17, "asymmetry": 0.41}, "F4": {"Vzz_1e21_V_per_m2": 4.91, "asymmetry": 0.44}, "F5": {"Vzz_1e21_V_per_m2": 4.42, "asymmetry": 0.6}, "F6": {"Vzz_1e21_V_per_m2": 4.39, "asymmetry": 0.51}}}, "structure": {"cell": {"a": 5.064, "b": 5.07, "c": 5.441, "alpha": 116.76, "beta": 91.18, "gamma": 119.66}, "sites": [["Li", "1a", 0, 0, 0], ["Li", "1a", 0.4879, 0.9814, 0.4921], ["Mg", "1a", 0.6979, 0.4067, 0.1135], ["Fe", "1a", 0.2011, 0.4109, 0.62], ["F", "1a", 0.0927, 0.8898, 0.3214], ["F", "1a", 0.299, 0.9243, 0.8346], ["F", "1a", 0.4192, 0.5225, 0.3176], ["F", "1a", 0.607, 0.5329, 0.8336], ["F", "1a", 0.7939, 0.225, 0.332], ["F", "1a", 0.8956, 0.2116, 0.8323]], "relaxed_in": "r²SCAN+U (U = 2.5 eV on Fe)", "starting_structure": "a calculated one from the Alexandria database"}, "ground_state": {"method": "r²SCAN+U", "program": "dft", "energy_above_hull_meV_per_atom": 24, "magnetic_order": "ferromagnetic", "kind_of_order_is_decided_in_this_method": false}, "notes_on_the_results": {"notes": ["Where the asymmetry is near 1, Vzz's sign and axis say little.", "The remaining notes are on the crystal's structure and ground state.", "The magnetic order is undecided, since the lowest states are too close to rank with confidence.", "The electrons with a U may settle in several states, and this is the lowest that a search found in this cell."]}, "run_times": {"this_property": ["r²SCAN+U single point with electric field gradients (10 atoms, 384 k-points, spin-polarised): 34 s on 16 vCPUs (Intel Xeon)."]}}